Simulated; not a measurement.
{"formula": "Mn2Fe", "space_group": "C2/c", "property": "altermagnetism and spin splitting", "method": {"name": "r²SCAN", "program": "dft", "known_error": "Its classing of a given order agreed with a second analysis for all 137 antiferromagnets in our tests, so it is as sure as the calculated order and structure."}, "notes": ["The remaining notes are on the crystal's structure and ground state.", "r²SCAN puts the magnetic metals Cr, Fe and Co too low in energy beside many of their compounds, so one that has been made can seem unstable, most of all where that element is among its competing phases.", "r²SCAN can give a metal moments that are too large, or that the real one lacks, and can choose the wrong order.", "r²SCAN's large moments on Mn made several metals' volumes over 5% too large in our tests."], "caution": "The crystal's structure or ground state is in some doubt; see the notes after the results.", "structure": {"cell": {"a": 7.988, "b": 4.529, "c": 5.03, "beta": 121.46}, "sites": [["Mn", "8f", 0.1669, 0.0885, 0.252], ["Fe", "4e", 0, 0.579, 0.25]], "relaxed_in": "r²SCAN", "starting_structure": "a calculated one from the Alexandria database"}, "values": {"is_altermagnet": false, "largest_spin_moment_within_a_sphere_μB": 3.44, "best_other_order_less_best_altermagnet_meV_per_magnetic_atom": -100}, "ground_state": {"method": "r²SCAN", "program": "dft", "energy_above_hull_meV_per_atom": 133, "magnetic_order": "antiferromagnetic"}, "notes_on_the_results": {"notes": ["In the calculated order, spins are opposed in all of the Mn–Mn pairs at 2.58 Å and in half of the Fe–Mn pairs at 2.59 Å. The real crystal's pattern can be another.", "It isn't an altermagnet, since a translation takes one spin's atoms to the other's, which makes the two spins' bands the same at every k-point. Of the orders that were searched, the best altermagnet lies 100 meV per Mn or Fe atom higher. That compares the best order of each sort on the structure and k-points of the search's rougher runs, and so leaves out what each gains by relaxing.", "The remaining notes are on the crystal's structure and ground state.", "Another structure of this formula, one from Alexandria in space group I4/mmm, lies 83 meV per atom below the crystal.", "In its magnetic order, a distortion strains the crystal by up to 2.4% and shifts atoms by up to 0.05 Å, which is averaged out in the structure that is given."]}}